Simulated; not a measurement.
{"formula": "NbNiAuAl", "space_group": "P4mm", "property": "electric field gradients and quadrupole couplings", "method": {"name": "r²SCAN", "program": "our DFT code", "known_error": "These runs use's own PAW data, which differ from the ground state's."}, "notes": ["The gradients are for atoms at rest. Vzz is the tensor's principal value of largest size. A coupling is the size of eQVzz/h, for the isotope's tabulated quadrupole moment Q (Stone, IAEA, INDC(NDS)-0833, 2021).", "Spin–orbit coupling is left out, which can move the gradients at and beside Au. In our tests it moved some heavy elements' by next to nothing, and Bi's in Bi₂Se₃ by over half."], "caution": "Some of these results are doubtful; see the notes after them.", "values": {"sites": {"Nb": {"Vzz_1e21_V_per_m2": 1.77, "asymmetry": 0.0, "isotope": "93Nb", "quadrupole_coupling_size_MHz": 13.7, "highest_NQR_line_MHz": 2.28}, "Ni": {"Vzz_1e21_V_per_m2": 0.79, "asymmetry": 0.0, "isotope": "61Ni", "quadrupole_coupling_size_MHz": 3.08, "highest_NQR_line_MHz": 1.54}, "Au": {"Vzz_1e21_V_per_m2": -6.91, "asymmetry": 0.0, "Vzz_axis": "along c", "isotope": "197Au", "quadrupole_coupling_size_MHz": 91.5, "highest_NQR_line_MHz": 45.7}, "Al": {"Vzz_1e21_V_per_m2": 0.34, "asymmetry": 0.0, "isotope": "27Al", "quadrupole_coupling_size_MHz": 1.2, "highest_NQR_line_MHz": 0.36}}}, "structure": {"cell": {"a": 2.897, "c": 7.027}, "sites": [["Nb", "1a", 0, 0, 0], ["Ni", "1b", 0.5, 0.5, 0.2511], ["Au", "1b", 0.5, 0.5, 0.6956], ["Al", "1a", 0, 0, 0.4375]], "relaxed_in": "r²SCAN", "starting_structure": "a calculated one from the Alexandria database"}, "ground_state": {"method": "r²SCAN", "program": "our DFT code", "energy_above_hull_meV_per_atom": 80, "magnetic_order": "none"}, "notes_on_the_results": {"notes": ["By Löwdin's projections in our DFT code, Au's d orbitals hold 9.57 electrons, and dxy + dx²−y² − (dxz + dyz)/2 − dz² is +0.04, with z along the axis of Vzz. These counts move charge from anions to cations, so they compare only between sites with like neighbours, and to about 0.03 electron. A positive imbalance makes Vzz more positive, but uneven p orbitals, which aren't counted, often outweigh it.", "The gradient at Au is less sure than the known error says. Those of linear gold(I) were 11 to 38% too small, and those of square-planar gold(III) up to 1.9 mm/s off, most of all where the measured one is near zero.", "The gradient at Ni is less sure than the known error says. In our repeats of gradients over 0.3 × 10²¹ V/m² that passed our other checks, our DFT code's and VASP's sizes differed by over a quarter at 17 of 48 sites of Ni, against 4% of the sites of most other elements.", "At Nb, Ni and Al, a coarser mesh of k-points may change the gradient by up to a quarter, or by 0.04 × 10²¹ V/m² where it is small."]}, "run_times": {"this_property": ["Our DFT code, r²SCAN single point with electric field gradients (4 atoms, 17,248 k-points): 93 s on 4 vCPUs (Intel Xeon).", "Our DFT code, r²SCAN single point with electric field gradients on a coarser k-mesh as a check (4 atoms, 6,272 k-points): 1.9 min on 4 vCPUs (Intel Xeon).", "Our DFT code, r²SCAN single point (4 atoms, 3,468 k-points): 17 s on 4 vCPUs (AMD EPYC).", "Together these used 15 vCPU-minutes."]}}